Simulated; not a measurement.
{"formula": "NaMo3S3", "space_group": "P6_3/m", "property": "Bader charges", "method": {"name": "r²SCAN, with Bader's analysis of the density", "program": "our DFT code", "known_error": "In our tests on over 100 crystals, our DFT code's and VASP's mean charges of an element differed by 0.01 e in the median, and by about 0.3 e at most, in perchlorates, where our DFT code's match a calculation with all the electrons."}, "notes": ["A Bader charge is not an oxidation state: in a salt it's usually smaller, and in an alloy it also counts how the atoms share the space.", "Our own script averages the atoms' charges, and gives any maximum of the density on a bond between two like atoms of a non-metal or metalloid to those atoms.", "Electrons between the atoms, as in an electride, count as an atom's unless the density has a maximum there."], "caution": "The crystal's structure or ground state is in some doubt; see the notes after the results.", "structure": {"cell": {"a": 8.451, "c": 4.407}, "sites": [["Na", "2c", "1/3", "2/3", 0.25], ["Mo", "6h", 0.0466, 0.1989, 0.25], ["S", "6h", 0.3767, 0.2873, 0.25]], "relaxed_in": "r²SCAN", "starting_structure": "a calculated one, made by putting other elements into a structure from the Materials Project or the Crystallography Open Database and relaxing it with the learned potential PET-OMat"}, "values": {"mean_charges_e": {"Na": 0.89, "Mo": 0.75, "S": -1.05}, "mean_basin_volumes_Å3": {"Na": 10.4, "Mo": 14.1, "S": 27.9}}, "ground_state": {"method": "r²SCAN", "program": "our DFT code", "energy_above_hull_meV_per_atom": 10, "magnetic_order": "none"}, "notes_on_the_results": {"notes": ["The remaining notes are on the crystal's structure and ground state.", "The ground state's bands, in r²SCAN, touch or overlap only slightly, and that functional can close a real gap."]}, "run_times": {"this_property": ["Our DFT code, r²SCAN single point with Bader charges (14 atoms, 225 k-points): 29 s on 4 vCPUs (Intel Xeon)."]}}